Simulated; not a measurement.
{"formula": "LaZn4", "space_group": "Cmcm", "property": "phonon-limited electrical resistivity", "method": {"name": "Harmonic phonons and their coupling to the electrons by linear response in r²SCAN, without spin–orbit coupling, and then the Boltzmann equation, whose result our own script scales to the converged plasma energy", "program": "dft", "known_error": "In our tests it gave 0.35 to 1.6 times the measured resistivities of 37 compounds, and typically 0.85 times."}, "notes": ["The mesh of phonons stands for a supercell 12 Å wide. The electrons' smearing of 0.4 eV, with which the phonons were calculated, can hide a weak charge-density wave. For the sums over the Fermi surface, the phonons and their coupling were interpolated onto a much denser mesh.", "The resistivity that is given without an axis is the inverse of the conductivity's mean over directions, the mean free path is a mean too, and the plasma energy a root mean square.", "In our tests on 20 superconductors, λ in r²SCAN was typically 1.5 times the value inferred from experiment."], "values": {"resistivity_300K_microohm_cm": 46, "resistivity_by_axis_300K_microohm_cm": {"a": 51, "b": 53, "c": 37}, "resistivity_rise_300K_percent_per_K": 0.35, "resistivity_77K_microohm_cm": 9.3, "resistivity_of_8nm_wire_along_best_of_three_axes_300K_microohm_cm": 51, "current_weighted_mean_free_path_300K_nm": 4.6, "drude_lifetime_300K_fs": 7.2, "electronic_thermal_conductivity_by_wiedemann_franz_300K_W_per_m_K": 16, "plasma_energy_eV": 3.8, "plasma_energy_by_axis_eV": {"a": 3.6, "b": 3.6, "c": 4.3}, "root_mean_square_fermi_speed_1e6_m_per_s": 0.46, "states_of_both_spins_at_fermi_level_per_eV_per_atom": 0.51, "electron_phonon_coupling_lambda": 0.55, "transport_electron_phonon_coupling": 0.58, "phonon_energy_below_which_half_of_the_transport_coupling_lies_meV": 10, "phonon_energy_below_which_half_of_the_resistivity_at_77K_lies_meV": 9.5}, "structure": {"cell": {"a": 6.283, "b": 10.193, "c": 6.04}, "sites": [["La", "4c", 0, 0.232, 0.25], ["Zn", "4c", 0, 0.649, 0.25], ["Zn", "4c", 0, 0.8927, 0.25], ["Zn", "8e", 0.2846, 0, 0]], "relaxed_in": "r²SCAN", "starting_structure": "a measured one from the Crystallography Open Database"}, "ground_state": {"method": "r²SCAN", "program": "dft", "energy_above_hull_meV_per_atom": 0, "magnetic_order": "none"}, "notes_on_the_results": {"notes": ["In μΩ cm, the resistivity is 1207 times the transport coupling, λ_tr, over the square of the plasma energy in eV, times 0.98 for how fully 300 K excites the phonons, and times 0.99 for the rest: the current favours the states that scatter least, and the bands change within kT of the Fermi level. The rise with temperature and the value at 77 K are by Ziman's formula, which at 77 K lay 10 to 80% above the full Boltzmann equation in our tests.", "The wire is a square one along c, the best of three directions at right angles, whose walls scatter every electron diffusely. Wires in other directions may differ: in our two tests on cubic metals, they gave up to 7% more in NiAl, and about twice as much in ReO₃.", "The mean free path isn't scaled to the converged plasma energy, and its convergence with the mesh for the Fermi surface wasn't checked. With an eighth of the points on the mesh for the Fermi surface, the resistivity comes out 6% higher, and changes by up to 7% along single directions, and the wire's differs by 3%. That is usually mostly the coarser mesh's own error, and no error bar. The full mesh's density of states is within 3% of the converged one. The phonons' own mesh wasn't refined. At q = (0, 0, 0.5), q = (0, 1, 0.5) and q = (0.5, 0.5, 0) in the reciprocal axes of the cell that is given, where a distortion would double the primitive cell, the phonons are merely interpolated, so an instability there could be missed."]}, "run_times": {"this_property": ["r²SCAN single point, 2 runs (10 atoms): 10 s (48 k-points) and 28 s (504 k-points) on 4 vCPUs (AMD EPYC).", "r²SCAN relaxation (10 atoms, 192 k-points, 4 steps): 12 s on 16 vCPUs (AMD EPYC).", "r²SCAN DFPT electron–phonon coupling with its ground state, Boltzmann resistivity and Eliashberg equations (10 atoms, 216 k-points, 8-point q-mesh, 4,096-point fine k- and q-mesh): 4.6 h on 60 vCPUs (AMD EPYC).", "Together these used 273 vCPU-hours."]}}